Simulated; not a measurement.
{"formula": "Sc4Pd2Pt3", "space_group": "C2/m", "property": "optical response and colour of a metal", "method": {"name": "r²SCAN", "program": "dft", "known_error": "In our tests on 21 metals, its reflectance near 633 nm missed the measured one by 4 percentage points in the median, but by 19 to 28 in copper, TiN and AuAl₂, and in an earlier test by 38 in VN."}, "notes": ["The spectrum is that of independent particles, without local fields or spin–orbit coupling. The free electrons' damping isn't calculated, but taken as 0.1 eV. The transitions between bands are smeared by 0.1 eV, and their lifetimes, which would smooth peaks and dips, are left out.", "A reflectance is a flat surface's at normal incidence, and the colour is that of its mirror reflection in daylight. They and ε are means over polarisations. The film is free-standing and has that mean ε, and the sunlight is AM1.5G. The sphere is far smaller than the wavelength, and a value for a range is a mean over photon energy. The dip is the lowest clear local minimum from 390 to 750 nm, and its place is only rough.", "The lowest plasmon is taken as the first energy at which ε₁ rises through zero with an ε₂ under 2, or under 5 if that zero is sharp. The strongest peak of energy loss can lie far higher. Over 8 eV ε₁ often grazes zero, so the plasmon can be many eV wide, and another zero could have counted. Its energy hasn't been tested against measurement."], "structure": {"cell": {"a": 8.714, "b": 4.21, "c": 8.609, "beta": 98.85}, "sites": [["Sc", "4i", 0.0376, 0, 0.3415], ["Sc", "4i", 0.3442, 0, 0.1144], ["Pd", "4i", 0.3158, 0, 0.7839], ["Pt", "2a", 0, 0, 0], ["Pt", "4i", 0.3451, 0, 0.4293]], "relaxed_in": "r²SCAN", "starting_structure": "a calculated one from the Alexandria database"}, "values": {"unscreened_plasma_energy_of_free_electrons_eV": 3.53, "least_unscreened_plasma_energy_over_polarisations_eV": 3.33, "polarisation_of_plasmon_and_onset": "none, as they are those of the mean ε", "lowest_plasmon_eV": 11.46, "interband_onset_eV": null, "reflectance_percent": {"450 nm": 37, "550 nm": 42, "633 nm": 47, "650 nm": 49}, "permittivity_at_633_nm": {"ε1": -0.88, "ε2": 12}, "dip_in_reflectance": {"wavelength_nm": 440, "reflectance_percent": 37}, "interband_ε2": {"0.5 eV": 78, "0.75 eV": 56, "1 eV": 36, "1.25 eV": 23, "1.5 eV": 18, "2 eV": 12, "3 eV": 11, "5 eV": 12}, "plasmonic_quality_−ε1/ε2_at_633_nm": 0.07, "colour_CIELAB": {"L*": 71, "a*": 2, "b*": 6, "C*": 6}, "sunlight_absorbed_by_an_opaque_piece_percent": 44, "daylight_through_a_10_nm_film_percent": 37, "width_of_hyperbolic_range_eV": 0.0, "absorption_of_a_small_sphere_in_water_um2_per_um3": {"400 to 700 nm": 18, "700 to 1350 nm": 6.7}, "mean_interband_ε2_from_800_to_2500_nm": 40}, "ground_state": {"method": "r²SCAN", "program": "dft", "energy_above_hull_meV_per_atom": 97, "magnetic_order": "none"}, "notes_on_the_results": {"notes": ["The free electrons' plasma energy is 3.53 eV (3.6 nearly perpendicular to the ab plane, 3.6 along b and 3.3 at 5° from a). The mean ε₁ first rises through zero at 2.03 eV, but with an ε₂ of 12 that is too damped to count as a plasmon. The lowest zero that is sharp, or has little loss, is the plasmon at 11.46 eV.", "Up to 8 eV, the mean ε₂ of the transitions between bands has a local peak of 14 at 4.4 eV. It is already over 1 at 0.3 eV, the lowest energy that is looked at, so no onset is given. A clear window, in which it stays under 1 just above the plasmon, is looked for only where the plasmon lies under 5 eV.", "At 633 nm, by axis, ε is −3.1 + 12i at 29° from c, −0.59 + 14i along b and 1.0 + 11i at 20° from a. Depending on the polarisation, the reflectance runs from 42 to 51%, a contrast of 8 points by the unrounded values.", "The absorption of a small sphere of it in water has no strong, clear peak between 0.5 and 5 eV, but rises to 42 μm² per μm³ by 5 eV. The sphere's plasmon needs ε₁ near −3.5 and a small ε₂.", "From 4.41 eV to 4.92 eV, ε₁ is negative for one polarisation and positive for another, and that is the widest of several such stretches. But to count as hyperbolic it has to be larger in size than ε₂ in both, and no such range is 0.05 eV wide. Within that stretch it comes nearest at 4.67 eV, where ε is −1.5 + 14i along b and 1.5 + 13i at 5° from c."]}, "run_times": {"this_property": ["r²SCAN single point with independent-particle optics (9 atoms, 384 k-points, 192-point k-mesh for the optics, 160 bands, k·p interpolation between the k-points): 3.0 min on 4 vCPUs (Intel Xeon)."]}}